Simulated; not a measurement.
{"formula": "CsBaPaS4", "space_group": "I4mm", "property": "effective masses", "method": {"name": "r²SCAN+rVV10 without spin–orbit coupling or phonons, as the bare bands' conductivity masses, averaged over each edge's carriers at 300 K", "program": "The DFT code and BoltzTraP2 26.3.1"}, "notes": ["A carrier's mass is the harmonic mean over directions.", "The distance to the next band is the least at one k-point, among the states within 0.1 eV of the edge.", "Values are capped at 50 mₑ. A heavier mass is only rough, and the interpolation's noise can make it far too light.", "In reality an actinide's 5f bands are much changed by spin–orbit coupling and by correlation, which are left out, so the figures for any edge that is made of them are only a rough guide.", "Coordinates of k are in the reciprocal axes of the conventional cell.", "The remaining notes are on the crystal's structure and ground state.", "Few compounds of Pa have been made, so a missing competing phase is likelier than usual.", "The gap in r²SCAN+rVV10 is typically 20 to 30% too narrow, by our tests.", "With spin–orbit coupling a gap in r²SCAN+rVV10 is usually too narrow, so it needn't be nearer the real one than the gap without."], "caution": "Some of these results are doubtful; see the notes after them.", "values": {"electron_mass_mₑ": 3.2, "electron_masses_by_direction_mₑ": {"in the ab plane": 2.1, "along c": "over 50"}, "electron_density_of_states_mass_mₑ": 7.9, "effective_density_of_conduction_states_at_300_K_per_cm3": 5.6e+20, "conduction_bottom_at": "Γ", "distance_to_the_next_conduction_band_eV": 0.0, "hole_mass_mₑ": 1.0, "hole_masses_by_direction_mₑ": {"in the ab plane": 1.2, "along c": 0.75}, "hole_density_of_states_mass_mₑ": 1.6, "effective_density_of_valence_states_at_300_K_per_cm3": 5.1e+19, "valence_top_at": "zone-boundary point k = (0.5, 0.5, 0)", "distance_to_the_next_valence_band_eV": 0.21}, "structure": {"cell": {"a": 5.251, "c": 16.249}, "sites": [["Cs", "2a", 0, 0, 0], ["Ba", "2a", 0, 0, 0.2854], ["Pa", "2a", 0, 0, 0.6406], ["S", "2a", 0, 0, 0.4828], ["S", "2a", 0, 0, 0.7995], ["S", "4b", 0, 0.5, 0.1535]], "relaxed_in": "r²SCAN+rVV10", "starting_structure": "a calculated one from the Alexandria database"}, "ground_state": {"method": "r²SCAN+rVV10", "program": "dft", "energy_above_hull_meV_per_atom": 32, "magnetic_order": "none"}, "notes_on_the_results": {"notes": ["The conduction band comes within 0.02 eV of its bottom at the zone-boundary point k = (0.5, 0.5, 0) too.", "Electrons, whose edge lies at Γ: 2.15 mₑ in the ab plane and 260 along c, with a harmonic mean of 3.22. Their band comes within 0.02 eV of that edge at the zone-boundary point k = (0.5, 0.5, 0), where the gap counts as direct. Their density-of-states mass, with all bands and valleys, is 7.88 mₑ. At the edge's own wavevector, the next band lies 0.39 eV higher. Among the states within 0.1 eV of the edge, that vertical distance falls to zero.", "HSE06 puts a band edge in another valley, so the masses may differ from these."], "on_the_method": {"known_error": "We have no test on bands as narrow as its electrons', whose masses depend strongly on the functional, and whose real carriers often hop as small polarons."}}, "run_times": {"this_property": ["r²SCAN+rVV10 single point with band energies, 2 runs (7 atoms, 36 k-points): 11 s (bands at 30 k-points) and 13 s (bands at 34 k-points) on 4 vCPUs (Intel Xeon).", "r²SCAN+rVV10 single point with band energies, 4 runs (7 atoms, 36 k-points): from 7 s (bands at 180 k-points) to 15 s (bands at 320 k-points) on 16 vCPUs (Intel Xeon), summing to 47 s.", "BoltzTraP2, band interpolation and Boltzmann transport (7 atoms, 6 bands, 462 irreducible k-points): 13 s on 4 vCPUs (Intel Xeon).", "Together these used 15 vCPU-minutes."]}}